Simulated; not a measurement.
{"formula": "CrFe4Pt", "space_group": "F-43m", "property": "magnetic ground state among collinear orders", "method": {"name": "r²SCAN", "program": "dft", "known_error": "On metals of V to Ni other than oxides and halides in our tests, it told rightly whether a magnet has a net moment or is an antiferromagnet in 82 of 96, made strong magnets' net moments 14% too large on average, and gave moments to 13 of 22 that have no magnetic order. Its competing phases and elements may have used any of our builds. Put on one zero, their energies agreed within 0.13 meV per atom in nine of ten, but about one magnetic run in fifty ended in another state."}, "notes": ["The moments are spins alone, and a site's is that within a sphere whose radius is about 0.4 of its atom's shortest bond.", "The values with spin–orbit coupling rest on a further run, with no atom moved and the spins started along c. All the others leave it out.", "Moments that are too large can reverse the polarisation's sign, as they do in iron.", "r²SCAN puts the magnetic metals Cr, Fe and Co too low in energy beside many of their compounds, so one that has been made can seem unstable, most of all where that element is among its competing phases.", "In our tests r²SCAN made most magnetic metals' net moments too large, a few by over half. A weak moment can be several times too large, and even a large one may not be real."], "caution": "Some of these results are doubtful; see the notes after them.", "values": {"magnetic_order": "ferrimagnetic", "kind_of_order_is_decided_in_this_method": true, "net_moment_μB_per_formula_unit": 7.29, "magnetisation_T": 1.1, "site_moments_μB": {"Cr": -3.45, "Fe": 2.73, "Pt": 0.34}, "spin_polarisation_at_fermi_level_percent": -48, "with_spin_orbit": {"sizes_of_spin_moments_μB": {"Cr": 3.43, "Fe": 2.74, "Pt": 0.33}, "net_spin_moment_μB_per_formula_unit": 7.4}, "without_it_on_the_same_k_points": {"sizes_of_spin_moments_μB": {"Cr": 3.43, "Fe": 2.75, "Pt": 0.34}, "net_spin_moment_μB_per_formula_unit": 7.4}, "list_of_orders": [{"order": "the ground state's order (spins opposed in none of the Fe–Fe pairs at 2.40 Å, none at 2.43 Å and all of the Cr–Fe pairs at 2.83 Å)", "energy_meV_per_magnetic_atom": -221}, {"order": "parallel spins", "energy_meV_per_magnetic_atom": 0}, {"order": "spins opposed in none of the Fe–Fe pairs at 2.40 Å, 2/3 at 2.43 Å and half of the Cr–Fe pairs at 2.83 Å", "energy_meV_per_magnetic_atom": 19.9}]}, "structure": {"cell": {"a": 6.759}, "sites": [["Cr", "4a", 0, 0, 0], ["Fe", "16e", 0.625, 0.625, 0.625], ["Pt", "4c", 0.25, 0.25, 0.25]], "relaxed_in": "r²SCAN", "starting_structure": "a calculated one from the Alexandria database"}, "ground_state": {"method": "r²SCAN", "program": "dft", "energy_above_hull_meV_per_atom": 93}, "notes_on_the_results": {"notes": ["By their coarse meshes of k-points, the list's energies can be several meV off.", "The polarisation is averaged over about 0.1 eV, and is negative since it favours the minority spin.", "Spins are parallel out to 2.39 Å, and opposed in all of the Cr–Fe pairs at 2.80 Å.", "This is the lowest state found from 11 collinear starts. The list's distances and energies, per Cr or Fe atom, are from rougher runs with fewer k-points, on the structure relaxed from parallel spins. With the two compared states relaxed and with the full k-points, this state lies 229 meV per Cr or Fe atom below parallel spins. The list leaves out further states, from +23 up."]}}